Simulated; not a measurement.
{"formula": "La3SbO7", "space_group": "Cmcm", "property": "shifts of the vibrations at Γ with pressure", "method": {"name": "harmonic modes at Γ, from force constants by perturbation theory in r²SCAN, in cells with 2% less and more volume, with the shape and atoms relaxed", "program": "The DFT code, with our own scripts for the modes and their slopes", "known_error": "In our tests on 14 insulators without moments, half of 62 measured slopes, all under 10 cm⁻¹ per GPa, were met within 0.4, and nine in ten within 1.1."}, "notes": ["A Grüneisen parameter is −d ln ν/d ln V, and a slope is that times the frequency over the bulk modulus, both at zero pressure and 0 K.", "Under 50 cm⁻¹ neither a Grüneisen parameter nor a slope counts as a value, since a small error in the forces can change them much.", "In our tests, two codes' Grüneisen parameters differed by up to 0.15 for lines above 170 cm⁻¹, and mostly by up to 0.4 for those from 90 to 150, and none under 90 was compared. For a line near 90 cm⁻¹ that pressure softens fast, they were −5.9 and −4.4.", "Polar modes are taken at their transverse frequencies.", "The values leave out spin–orbit coupling.", "The remaining notes are on the crystal's structure and ground state.", "The gap in r²SCAN is typically 20 to 30% too narrow, by our tests."], "caution": "The crystal's structure or ground state is in some doubt; see the notes after the results.", "values": {"highest_mode_slope_cm-1_per_GPa": 5.0, "highest_mode_gruneisen_parameter": 0.87, "least_gruneisen_parameter_of_modes_from_50_cm-1": 0.1, "modes": [{"frequency_cm-1": 43, "symmetry": "B2u", "allowed_in": "infrared", "gruneisen_parameter": null, "slope_cm-1_per_GPa": null, "kinetic_energy_and_motion": "La 81%"}, {"frequency_cm-1": 50, "symmetry": "B1u", "allowed_in": "infrared", "gruneisen_parameter": null, "slope_cm-1_per_GPa": null, "kinetic_energy_and_motion": "La 94%"}, {"frequency_cm-1": 82, "symmetry": "Au", "allowed_in": "neither Raman nor infrared", "gruneisen_parameter": 0.5, "slope_cm-1_per_GPa": 0.3, "kinetic_energy_and_motion": "La 90%"}, {"frequency_cm-1": 88, "symmetry": "Ag", "allowed_in": "Raman", "gruneisen_parameter": 1.3, "slope_cm-1_per_GPa": 0.9, "kinetic_energy_and_motion": "La 96%"}, {"frequency_cm-1": 94, "symmetry": "B3u", "allowed_in": "infrared", "gruneisen_parameter": 0.6, "slope_cm-1_per_GPa": 0.5, "kinetic_energy_and_motion": "La 68%, Sb 20%"}, {"frequency_cm-1": 107, "symmetry": "B2g", "allowed_in": "Raman", "gruneisen_parameter": 1.4, "slope_cm-1_per_GPa": 1.2, "kinetic_energy_and_motion": "O 76%, La 24%"}, {"frequency_cm-1": 107, "symmetry": "B1u", "allowed_in": "infrared", "gruneisen_parameter": 0.4, "slope_cm-1_per_GPa": 0.3, "kinetic_energy_and_motion": "La 81%"}, {"frequency_cm-1": 116, "symmetry": "B1g", "allowed_in": "Raman", "gruneisen_parameter": 2.1, "slope_cm-1_per_GPa": 2.0, "kinetic_energy_and_motion": "La 52%, O 48%"}, {"frequency_cm-1": 121, "symmetry": "Au", "allowed_in": "neither Raman nor infrared", "gruneisen_parameter": 1.6, "slope_cm-1_per_GPa": 1.6, "kinetic_energy_and_motion": "La 93%"}, {"frequency_cm-1": 124, "symmetry": "B2u", "allowed_in": "infrared", "gruneisen_parameter": 2.1, "slope_cm-1_per_GPa": 2.1, "kinetic_energy_and_motion": "La 60%, O 30%"}, {"frequency_cm-1": 127, "symmetry": "B1u", "allowed_in": "infrared", "gruneisen_parameter": 0.1, "slope_cm-1_per_GPa": 0.1, "kinetic_energy_and_motion": "Sb 49%, O 46%"}, {"frequency_cm-1": 133, "symmetry": "B1g", "allowed_in": "Raman", "gruneisen_parameter": 3.1, "slope_cm-1_per_GPa": 3.4, "kinetic_energy_and_motion": "La 56%, O 44%"}, {"frequency_cm-1": 133, "symmetry": "Ag", "allowed_in": "Raman", "gruneisen_parameter": 1.9, "slope_cm-1_per_GPa": 2.0, "kinetic_energy_and_motion": "La 98%"}, {"frequency_cm-1": 138, "symmetry": "B2u", "allowed_in": "infrared", "gruneisen_parameter": 0.5, "slope_cm-1_per_GPa": 0.6, "kinetic_energy_and_motion": "La 78%, Sb 18%"}, {"frequency_cm-1": 142, "symmetry": "B1u", "allowed_in": "infrared", "gruneisen_parameter": 1.5, "slope_cm-1_per_GPa": 1.7, "kinetic_energy_and_motion": "Sb 51%, La 43%"}, {"frequency_cm-1": 166, "symmetry": "Au", "allowed_in": "neither Raman nor infrared", "gruneisen_parameter": 1.7, "slope_cm-1_per_GPa": 2.2, "kinetic_energy_and_motion": "O 52%, Sb 38%"}, {"frequency_cm-1": 168, "symmetry": "B3u", "allowed_in": "infrared", "gruneisen_parameter": 2.7, "slope_cm-1_per_GPa": 3.6, "kinetic_energy_and_motion": "La 55%, O 34%"}, {"frequency_cm-1": 169, "symmetry": "B2g", "allowed_in": "Raman", "gruneisen_parameter": 1.6, "slope_cm-1_per_GPa": 2.2, "kinetic_energy_and_motion": "La 75%, O 25%"}, {"frequency_cm-1": 172, "symmetry": "B3g", "allowed_in": "Raman", "gruneisen_parameter": 1.08, "slope_cm-1_per_GPa": 1.5, "kinetic_energy_and_motion": "La 94%"}, {"frequency_cm-1": 187, "symmetry": "B1g", "allowed_in": "Raman", "gruneisen_parameter": 0.85, "slope_cm-1_per_GPa": 1.3, "kinetic_energy_and_motion": "La 79%, O 21%"}, {"frequency_cm-1": 192, "symmetry": "B2u", "allowed_in": "infrared", "gruneisen_parameter": 1.56, "slope_cm-1_per_GPa": 2.4, "kinetic_energy_and_motion": "La 91%"}, {"frequency_cm-1": 211, "symmetry": "B3u", "allowed_in": "infrared", "gruneisen_parameter": 2.87, "slope_cm-1_per_GPa": 4.9, "kinetic_energy_and_motion": "La 60%, O 33%"}, {"frequency_cm-1": 226, "symmetry": "B1g", "allowed_in": "Raman", "gruneisen_parameter": 3.96, "slope_cm-1_per_GPa": 7.2, "kinetic_energy_and_motion": "O 100%"}, {"frequency_cm-1": 240, "symmetry": "B1u", "allowed_in": "infrared", "gruneisen_parameter": 2.28, "slope_cm-1_per_GPa": 4.4, "kinetic_energy_and_motion": "O 85%"}, {"frequency_cm-1": 241, "symmetry": "Au", "allowed_in": "neither Raman nor infrared", "gruneisen_parameter": 1.21, "slope_cm-1_per_GPa": 2.4, "kinetic_energy_and_motion": "O 75%, Sb 22%"}, {"frequency_cm-1": 243, "symmetry": "Ag", "allowed_in": "Raman", "gruneisen_parameter": 1.74, "slope_cm-1_per_GPa": 3.4, "kinetic_energy_and_motion": "O 99%"}, {"frequency_cm-1": 248, "symmetry": "B2u", "allowed_in": "infrared", "gruneisen_parameter": 0.68, "slope_cm-1_per_GPa": 1.4, "kinetic_energy_and_motion": "Sb 79%"}, {"frequency_cm-1": 271, "symmetry": "B3u", "allowed_in": "infrared", "gruneisen_parameter": 2.49, "slope_cm-1_per_GPa": 5.4, "kinetic_energy_and_motion": "O 87%"}, {"frequency_cm-1": 282, "symmetry": "B2u", "allowed_in": "infrared", "gruneisen_parameter": 0.83, "slope_cm-1_per_GPa": 1.9, "kinetic_energy_and_motion": "O 82%"}, {"frequency_cm-1": 283, "symmetry": "B3u", "allowed_in": "infrared", "gruneisen_parameter": 1.57, "slope_cm-1_per_GPa": 3.6, "kinetic_energy_and_motion": "O 67%, La 33%"}, {"frequency_cm-1": 293, "symmetry": "B2g", "allowed_in": "Raman", "gruneisen_parameter": 1.37, "slope_cm-1_per_GPa": 3.2, "kinetic_energy_and_motion": "O 100%"}, {"frequency_cm-1": 301, "symmetry": "B1g", "allowed_in": "Raman", "gruneisen_parameter": 2.32, "slope_cm-1_per_GPa": 5.6, "kinetic_energy_and_motion": "O 87%"}, {"frequency_cm-1": 304, "symmetry": "B1u", "allowed_in": "infrared", "gruneisen_parameter": 0.64, "slope_cm-1_per_GPa": 1.6, "kinetic_energy_and_motion": "O 67%, Sb 31%"}, {"frequency_cm-1": 307, "symmetry": "Au", "allowed_in": "neither Raman nor infrared", "gruneisen_parameter": 1.07, "slope_cm-1_per_GPa": 2.6, "kinetic_energy_and_motion": "O 97%"}, {"frequency_cm-1": 317, "symmetry": "B3g", "allowed_in": "Raman", "gruneisen_parameter": 0.22, "slope_cm-1_per_GPa": 0.6, "kinetic_energy_and_motion": "O 96%"}, {"frequency_cm-1": 321, "symmetry": "Au", "allowed_in": "neither Raman nor infrared", "gruneisen_parameter": 0.83, "slope_cm-1_per_GPa": 2.1, "kinetic_energy_and_motion": "O 76%, Sb 23%"}, {"frequency_cm-1": 332, "symmetry": "B3u", "allowed_in": "infrared", "gruneisen_parameter": 1.11, "slope_cm-1_per_GPa": 3.0, "kinetic_energy_and_motion": "O 98%"}, {"frequency_cm-1": 336, "symmetry": "B2g", "allowed_in": "Raman", "gruneisen_parameter": 0.87, "slope_cm-1_per_GPa": 2.4, "kinetic_energy_and_motion": "O 100%"}, {"frequency_cm-1": 340, "symmetry": "B1u", "allowed_in": "infrared", "gruneisen_parameter": 0.58, "slope_cm-1_per_GPa": 1.6, "kinetic_energy_and_motion": "O 80%, Sb 17%"}, {"frequency_cm-1": 349, "symmetry": "B3u", "allowed_in": "infrared", "gruneisen_parameter": 0.81, "slope_cm-1_per_GPa": 2.3, "kinetic_energy_and_motion": "O 64%, Sb 31%"}, {"frequency_cm-1": 353, "symmetry": "Ag", "allowed_in": "Raman", "gruneisen_parameter": 1.14, "slope_cm-1_per_GPa": 3.2, "kinetic_energy_and_motion": "O 99%"}, {"frequency_cm-1": 354, "symmetry": "B2u", "allowed_in": "infrared", "gruneisen_parameter": 1.44, "slope_cm-1_per_GPa": 4.1, "kinetic_energy_and_motion": "O 82%"}, {"frequency_cm-1": 362, "symmetry": "B3g", "allowed_in": "Raman", "gruneisen_parameter": 1.0, "slope_cm-1_per_GPa": 2.9, "kinetic_energy_and_motion": "O 100%"}, {"frequency_cm-1": 365, "symmetry": "Ag", "allowed_in": "Raman", "gruneisen_parameter": 1.21, "slope_cm-1_per_GPa": 3.5, "kinetic_energy_and_motion": "O 97%"}, {"frequency_cm-1": 391, "symmetry": "B1g", "allowed_in": "Raman", "gruneisen_parameter": 1.08, "slope_cm-1_per_GPa": 3.4, "kinetic_energy_and_motion": "O 100%"}, {"frequency_cm-1": 405, "symmetry": "B2u", "allowed_in": "infrared", "gruneisen_parameter": 1.19, "slope_cm-1_per_GPa": 3.9, "kinetic_energy_and_motion": "O 93%"}, {"frequency_cm-1": 423, "symmetry": "B2u", "allowed_in": "infrared", "gruneisen_parameter": 0.88, "slope_cm-1_per_GPa": 3.0, "kinetic_energy_and_motion": "O 79%, Sb 17%"}, {"frequency_cm-1": 434, "symmetry": "Ag", "allowed_in": "Raman", "gruneisen_parameter": 0.92, "slope_cm-1_per_GPa": 3.2, "kinetic_energy_and_motion": "O 100%"}, {"frequency_cm-1": 437, "symmetry": "B3g", "allowed_in": "Raman", "gruneisen_parameter": 1.01, "slope_cm-1_per_GPa": 3.5, "kinetic_energy_and_motion": "O 99%"}, {"frequency_cm-1": 438, "symmetry": "B1g", "allowed_in": "Raman", "gruneisen_parameter": 1.4, "slope_cm-1_per_GPa": 4.9, "kinetic_energy_and_motion": "O 100%"}, {"frequency_cm-1": 479, "symmetry": "B3u", "allowed_in": "infrared", "gruneisen_parameter": 0.96, "slope_cm-1_per_GPa": 3.7, "kinetic_energy_and_motion": "O 95%"}, {"frequency_cm-1": 492, "symmetry": "B2u", "allowed_in": "infrared", "gruneisen_parameter": 0.49, "slope_cm-1_per_GPa": 2.0, "kinetic_energy_and_motion": "O 90%"}, {"frequency_cm-1": 503, "symmetry": "Ag", "allowed_in": "Raman", "gruneisen_parameter": 1.12, "slope_cm-1_per_GPa": 4.5, "kinetic_energy_and_motion": "O 100%"}, {"frequency_cm-1": 521, "symmetry": "B2g", "allowed_in": "Raman", "gruneisen_parameter": 1.21, "slope_cm-1_per_GPa": 5.1, "kinetic_energy_and_motion": "O 100%; stretches Sb–O"}, {"frequency_cm-1": 549, "symmetry": "B3g", "allowed_in": "Raman", "gruneisen_parameter": 1.18, "slope_cm-1_per_GPa": 5.2, "kinetic_energy_and_motion": "O 100%; stretches Sb–O"}, {"frequency_cm-1": 554, "symmetry": "Au", "allowed_in": "neither Raman nor infrared", "gruneisen_parameter": 1.36, "slope_cm-1_per_GPa": 6.1, "kinetic_energy_and_motion": "O 90%; stretches Sb–O"}, {"frequency_cm-1": 556, "symmetry": "B1u", "allowed_in": "infrared", "gruneisen_parameter": 1.15, "slope_cm-1_per_GPa": 5.2, "kinetic_energy_and_motion": "O 91%; stretches Sb–O"}, {"frequency_cm-1": 575, "symmetry": "B3u", "allowed_in": "infrared", "gruneisen_parameter": 1.44, "slope_cm-1_per_GPa": 6.7, "kinetic_energy_and_motion": "O 94%; stretches Sb–O"}, {"frequency_cm-1": 584, "symmetry": "B2u", "allowed_in": "infrared", "gruneisen_parameter": 1.23, "slope_cm-1_per_GPa": 5.8, "kinetic_energy_and_motion": "O 92%; stretches Sb–O"}, {"frequency_cm-1": 601, "symmetry": "B1g", "allowed_in": "Raman", "gruneisen_parameter": 0.86, "slope_cm-1_per_GPa": 4.2, "kinetic_energy_and_motion": "O 100%; stretches Sb–O"}, {"frequency_cm-1": 653, "symmetry": "Ag", "allowed_in": "Raman", "gruneisen_parameter": 0.88, "slope_cm-1_per_GPa": 4.6, "kinetic_energy_and_motion": "O 100%; stretches Sb–O"}, {"frequency_cm-1": 654, "symmetry": "B1u", "allowed_in": "infrared", "gruneisen_parameter": 1.05, "slope_cm-1_per_GPa": 5.5, "kinetic_energy_and_motion": "O 97%; stretches Sb–O"}, {"frequency_cm-1": 724, "symmetry": "B3g", "allowed_in": "Raman", "gruneisen_parameter": 0.87, "slope_cm-1_per_GPa": 5.0, "kinetic_energy_and_motion": "O 100%; stretches Sb–O"}], "bulk_modulus_GPa": 124, "percent_change_of_axes_for_1_percent_of_volume": {"a": 0.13, "b": 0.53, "c": 0.34}}, "structure": {"cell": {"a": 11.18, "b": 7.619, "c": 7.765}, "sites": [["La", "4a", 0, 0, 0], ["La", "8g", 0.2275, 0.2969, 0.25], ["Sb", "4b", 0, 0.5, 0], ["O", "4c", 0, 0.4241, 0.25], ["O", "8g", 0.1305, 0.0237, 0.25], ["O", "16h", 0.1243, 0.3167, 0.5346]], "relaxed_in": "r²SCAN", "starting_structure": "a calculated one from the Materials Project"}, "ground_state": {"method": "r²SCAN", "program": "dft", "energy_above_hull_meV_per_atom": 0, "magnetic_order": "none"}, "notes_on_the_results": {"notes": ["A separate calculation of its harmonic spectrum, by frozen waves, found no imaginary mode at its own wavevectors.", "The remaining notes are on the crystal's structure and ground state.", "Learned potentials relaxed some other structures of this formula and put them higher, and DFT didn't calculate them, so one may still be lower."]}, "run_times": {"this_property": ["r²SCAN relaxation in a fixed cell, 6 runs (22 atoms, 128 k-points): from 13 s (1 step) to 28 s (5 steps) on 16 vCPUs, summing to 2.1 min.", "r²SCAN DFPT Γ-point phonons with their ground state, 3 runs (22 atoms, 36 k-points): 37 to 45 s each on 16 vCPUs (AMD EPYC), summing to 2.1 min.", "Together these used 67 vCPU-minutes."]}}